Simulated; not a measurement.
{"formula": "MoRh5Ga4", "space_group": "P4/mmm", "property": "plasma frequency and Fermi velocity", "method": {"name": "r²SCAN", "program": "The DFT code and BoltzTraP2 26.3.1", "known_error": "In our tests on 28 metals, its plasma frequencies missed the measured ones by 13% in the median and were mostly too high, most of all in the magnets Fe and FeSn, at 1.7 and 2.6 times the measured."}, "notes": ["BoltzTraP2 interpolated the bands from 366 irreducible k-points. The sums over the Fermi surface are at 300 K, without spin–orbit coupling. The plasma frequency is Drude's, unscreened. All electrons are taken to have one mean free path λ, which isn't calculated. Correlations that make electrons heavier are left out."], "structure": {"cell": {"a": 2.893, "c": 16.377}, "sites": [["Mo", "1a", 0, 0, 0], ["Rh", "1d", 0.5, 0.5, 0.5], ["Rh", "2h", 0.5, 0.5, 0.1124], ["Rh", "2h", 0.5, 0.5, 0.3063], ["Ga", "2g", 0, 0, 0.2086], ["Ga", "2g", 0, 0, 0.4031]], "relaxed_in": "r²SCAN", "starting_structure": "a calculated one from the Alexandria database"}, "values": {"plasma_frequency_eV": 4.51, "rms_fermi_velocity_1e5_m_per_s": 5.01, "resistivity_times_mean_free_path_1e-16_ohm_m2": 14.8, "lowest_plasma_frequency_eV": 4.23, "highest_plasma_frequency_eV": 4.64, "resistivity_times_mean_free_path_along_best_axis_1e-16_ohm_m2": 14.4, "resistivity_times_mean_free_path_along_worst_axis_1e-16_ohm_m2": 15.6}, "ground_state": {"method": "r²SCAN", "program": "dft", "energy_above_hull_meV_per_atom": 20, "magnetic_order": "none"}, "notes_on_the_results": {"notes": ["The plasma frequency is 4.64 eV in the ab plane and 4.23 along c, with a root mean square of 4.51. On their own k-mesh, these sums have 0.42 states per eV and atom at the Fermi level.", "The resistivity times λ is 14.4 × 10⁻¹⁶ Ω m² in the ab plane and 15.6 along c, with a harmonic mean of 14.8."]}, "run_times": {"this_property": ["r²SCAN single point with band energies (10 atoms, 392 k-points, bands at 63 k-points): 13 s on 4 vCPUs (AMD EPYC).", "r²SCAN single point with band energies, 4 runs (10 atoms, 392 k-points): from 10 s (bands at 162 k-points) to 17 s (bands at 320 k-points) on 16 vCPUs (AMD EPYC), summing to 56 s.", "BoltzTraP2, band interpolation and Boltzmann transport, 3 runs (10 atoms): from 8 s (11 bands, 63 irreducible k-points) to 10 s (13 bands, 366 irreducible k-points) on 4 vCPUs (AMD EPYC), summing to 28 s.", "Together these used 18 vCPU-minutes."]}}